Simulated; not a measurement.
{"material": "monolayer GeS on Pt(111)", "family": "contacts to monolayer semiconductors", "design": {"channel": "GeS", "contact": "Pt", "face": null}, "system": "monolayer GeS on Pt(111)", "channel": "GeS", "contact": "Pt", "contact_structure": "fcc", "contact_face": "(111)", "method": "One unstrained sheet on a slab of the contact, relaxed in r²SCAN+rVV10 by our DFT code, with 0.1 eV of Gaussian smearing, from a structure that the learned potential PET-MAD had chosen and relaxed. The free sheet's HSE06 band edges, with spin–orbit shifts from r²SCAN in VASP, are placed by the electrostatic potential at the sheet's innermost atoms. The values are the cells' weighted mean.", "check_against_measurements": {"summary": "Against published spectra of 18 monolayers on clean conductors (such as those of Bruix et al.), hole barriers were 0.20 eV off (root mean square, and 0.64 at worst), and the change from one channel to another 0.13 eV off, while three monolayer transistors' electron barriers (Xing et al. and Liu et al.) were 0.16 to 0.63 eV under the calculated ones. The change from one contact to another is much less sure: in those spectra it was 0.23 eV off, no better than predicting no change (0.20), and in devices, mostly of thicker flakes that were calculated as one sheet, it was 0.34 eV off against 0.42, a gain that rests on one laboratory's series, with only 5 of 14 large calculated changes measured at half their size or more. One more measured contact gave no result, as its relaxation didn't settle. A later comparison, with one spectrum each of MoSSe, WSSe, PtTe₂, phosphorene, arsenene and PbI₂ (such as that of Sakano et al.), was worse: their hole barriers were 0.38 eV off (0.73 for phosphorene), and a change of channel 0.41 eV, against 0.73 for predicting none. Beyond those, only the dichalcogenides of Mo and W, PtSe₂, InSe and GaSe were compared. The other properties, the metallic compounds and most of the other contacts weren't.", "properties": {"electron barrier": {"bar": "missed, with an error of 0.23 eV in a change of contact in spectra, against 0.20 for predicting no change, though it met the bar in devices and, over all the spectra, for a change of channel", "least_change_taken_as_resolved": "0.45 eV"}, "hole barrier": {"bar": "missed, with an error of 0.23 eV in a change of contact in spectra, against 0.20 for predicting no change, though it met the bar in devices and, over all the spectra, for a change of channel", "least_change_taken_as_resolved": "0.45 eV"}}, "failed": {"a barrier's change between two contacts, against spectra": "an error in a change of 0.23 eV, against a bar of 0.40 and 0.20 for predicting no change, though it beat that against devices"}}, "limits": "This is an ideal, clean and static contact to an undoped sheet, unlike a metal that is evaporated straight onto one. The free sheet's edges are moved rigidly, which leaves out the contact's screening of the gap and the mixing of their states. Barriers read from transistors can be far lower. Only pure Fe, Co and Ni have spin, and no charge density wave is looked for. The sheet can shift one thin slab's work function by up to about 0.3 eV.", "caution": "Some of these results are doubtful; see the notes after them.", "definitions": "The electron barrier is the sheet's conduction edge less the Fermi level, and the hole barrier the Fermi level less its valence edge. The spacing is between the two facing planes of atoms. The work of separation parts the two without letting either relax.", "free_sheet": {"structure": "puckered", "lattice_A": [3.532, 4.607], "ionisation_energy_eV": 5.555, "electron_affinity_eV": 3.155}, "values": {"electron_barrier_eV": 1.185, "hole_barrier_eV": 1.214, "work_function_of_slab_underside_eV": 5.854, "vacuum_level_change_on_adding_sheet_eV": -1.281, "rigid_work_of_separation_J_per_m2": 2.466, "spacing_between_outer_planes_A": 2.08}, "cells": [{"contact_thickness": "4 planes", "contact_strains": [0.0121, -0.0139], "area_A2": 146.46, "weight": 0.5, "values": {"electron_barrier_eV": 1.203, "hole_barrier_eV": 1.196, "work_function_of_slab_underside_eV": 5.874, "vacuum_level_change_on_adding_sheet_eV": -1.284, "rigid_work_of_separation_J_per_m2": 2.407, "spacing_between_outer_planes_A": 2.08}, "largest_force_eV_per_A": 0.015, "structure_from_learned_potential": {"cell_A": [[3.532, 9.213, 0.0], [-14.13, 4.607, 0.0], [0.0, 0.0, 26.225]], "symbols": ["Ge", "Ge", "S", "S", "Ge", "Ge", "S", "S", "Ge", "Ge", "S", "S", "Ge", "Ge", "S", "S", "Ge", "Ge", "S", "S", "Ge", "Ge", "S", "S", "Ge", "Ge", "S", "S", "Ge", "Ge", "S", "S", "Ge", "Ge", "S", "S", "Pt", "Pt", "Pt", "Pt", "Pt", "Pt", "Pt", "Pt", "Pt", "Pt", "Pt", "Pt", "Pt", "Pt", "Pt", "Pt", "Pt", "Pt", "Pt", "Pt", "Pt", "Pt", "Pt", "Pt", "Pt", "Pt", "Pt", "Pt", "Pt", "Pt", "Pt", "Pt", "Pt", "Pt", "Pt", "Pt", "Pt", "Pt", "Pt", "Pt", "Pt", "Pt", "Pt", "Pt", "Pt", "Pt", "Pt", "Pt", "Pt", "Pt", "Pt", "Pt", "Pt", "Pt", "Pt", "Pt", "Pt", "Pt", "Pt", "Pt", "Pt", "Pt", "Pt", "Pt", "Pt", "Pt", "Pt", "Pt", "Pt", "Pt", "Pt", "Pt", "Pt", "Pt", "Pt", "Pt", "Pt", "Pt", "Pt", "Pt", "Pt", "Pt", "Pt", "Pt", "Pt", "Pt", "Pt", "Pt"], "positions_A": [[-13.121, 12.377, 16.267], [-11.274, 14.181, 19.225], [-13.16, 12.676, 18.67], [-11.417, 14.802, 16.979], [-13.384, 16.879, 15.696], [-11.398, 19.134, 18.286], [-13.103, 17.468, 17.966], [-11.103, 19.8, 15.979], [-9.594, 12.827, 16.056], [-7.666, 14.305, 18.792], [-9.41, 12.748, 18.708], [-7.885, 15.023, 16.386], [-9.823, 16.259, 16.247], [-7.782, 19.099, 18.517], [-9.592, 17.56, 18.186], [-7.682, 20.223, 16.331], [-5.974, 11.668, 15.98], [-4.194, 14.208, 18.53], [-6.007, 12.711, 18.245], [-4.126, 14.841, 16.247], [-6.354, 17.086, 15.75], [-4.385, 18.913, 18.679], [-6.144, 17.408, 18.088], [-4.38, 19.668, 16.435], [-2.699, 8.254, 16.009], [-0.832, 9.704, 19.036], [-2.586, 8.137, 18.86], [-0.847, 10.074, 16.624], [-2.389, 11.717, 16.031], [-0.694, 14.37, 18.535], [-2.371, 12.714, 18.204], [-0.661, 15.404, 16.334], [-2.634, 16.575, 16.24], [-0.886, 18.795, 19.202], [-2.668, 17.24, 18.494], [-0.753, 19.483, 16.931], [0.985, 8.186, 13.898], [0.637, 5.415, 13.921], [0.33, 2.714, 13.956], [0.009, -0.028, 13.936], [-1.239, 9.864, 13.899], [-1.61, 7.135, 13.982], [-1.934, 4.4, 13.889], [-2.183, 1.622, 13.89], [-3.826, 8.805, 13.904], [-4.2, 6.045, 13.947], [-4.569, 3.394, 14.074], [-6.059, 10.452, 13.831], [-6.385, 7.8, 13.921], [-6.833, 5.055, 14.008], [-3.542, 11.529, 13.925], [-8.386, 12.146, 13.907], [-8.576, 9.459, 14.317], [-8.997, 6.7, 13.846], [-9.353, 3.943, 14.027], [-10.936, 11.021, 13.953], [-11.285, 8.374, 13.9], [-11.536, 5.62, 13.932], [2.569, 7.957, 11.605], [-11.882, 9.842, 11.605], [-12.203, 7.12, 11.605], [-12.524, 4.397, 11.605], [0.321, 9.632, 11.605], [0.0, 6.91, 11.605], [-0.321, 4.188, 11.605], [-0.642, 1.466, 11.605], [-2.248, 8.585, 11.605], [-2.569, 5.863, 11.605], [-2.89, 3.141, 11.605], [-4.496, 10.26, 11.605], [-4.817, 7.538, 11.605], [-5.138, 4.816, 11.605], [-5.459, 2.094, 11.605], [-6.744, 11.936, 11.605], [-7.065, 9.213, 11.605], [-7.386, 6.491, 11.605], [-7.707, 3.769, 11.605], [-9.313, 10.889, 11.605], [-9.634, 8.166, 11.605], [-9.955, 5.444, 11.605], [-9.955, 12.354, 9.313], [-10.276, 9.632, 9.313], [-10.598, 6.91, 9.313], [-10.919, 4.188, 9.313], [1.927, 9.423, 9.313], [1.606, 6.701, 9.313], [1.284, 3.978, 9.313], [-13.166, 5.863, 9.313], [-0.642, 8.376, 9.313], [-0.963, 5.654, 9.313], [-1.284, 2.932, 9.313], [-2.89, 10.051, 9.313], [-3.211, 7.329, 9.313], [-3.532, 4.607, 9.313], [-3.854, 1.885, 9.313], [-5.138, 11.726, 9.313], [-5.459, 9.004, 9.313], [-5.78, 6.282, 9.313], [-6.102, 3.56, 9.313], [-7.707, 10.679, 9.313], [-8.028, 7.957, 9.313], [-8.35, 5.235, 9.313], [-8.35, 12.145, 7.0], [-8.671, 9.423, 7.0], [-8.992, 6.701, 7.0], [-9.313, 3.978, 7.0], [0.0, 0.0, 7.0], [-10.919, 11.098, 7.0], [-11.24, 8.376, 7.0], [-11.561, 5.654, 7.0], [0.963, 8.166, 7.0], [0.642, 5.444, 7.0], [0.321, 2.722, 7.0], [-1.284, 9.842, 7.0], [-1.606, 7.12, 7.0], [-1.927, 4.397, 7.0], [-2.248, 1.675, 7.0], [-7.065, 2.303, 7.0], [-3.854, 8.795, 7.0], [-4.175, 6.072, 7.0], [-4.496, 3.35, 7.0], [-6.102, 10.47, 7.0], [-6.423, 7.748, 7.0], [-6.744, 5.026, 7.0]]}, "structure_after_dft": {"cell_A": [[3.532, 9.213, 0.0], [-14.13, 4.607, 0.0], [0.0, 0.0, 26.225]], "symbols": ["Ge", "Ge", "S", "S", "Ge", "Ge", "S", "S", "Ge", "Ge", "S", "S", "Ge", "Ge", "S", "S", "Ge", "Ge", "S", "S", "Ge", "Ge", "S", "S", "Ge", "Ge", "S", "S", "Ge", "Ge", "S", "S", "Ge", "Ge", "S", "S", "Pt", "Pt", "Pt", "Pt", "Pt", "Pt", "Pt", "Pt", "Pt", "Pt", "Pt", "Pt", "Pt", "Pt", "Pt", "Pt", "Pt", "Pt", "Pt", "Pt", "Pt", "Pt", "Pt", "Pt", "Pt", "Pt", "Pt", "Pt", "Pt", "Pt", "Pt", "Pt", "Pt", "Pt", "Pt", "Pt", "Pt", "Pt", "Pt", "Pt", "Pt", "Pt", "Pt", "Pt", "Pt", "Pt", "Pt", "Pt", "Pt", "Pt", "Pt", "Pt", "Pt", "Pt", "Pt", "Pt", "Pt", "Pt", "Pt", "Pt", "Pt", "Pt", "Pt", "Pt", "Pt", "Pt", "Pt", "Pt", "Pt", "Pt", "Pt", "Pt", "Pt", "Pt", "Pt", "Pt", "Pt", "Pt", "Pt", "Pt", "Pt", "Pt", "Pt", "Pt", "Pt", "Pt", "Pt", "Pt"], "positions_A": [[-13.111, 12.492, 16.274], [-11.304, 14.239, 19.344], [-13.16, 12.727, 18.739], [-11.446, 14.835, 17.056], [-13.432, 16.698, 15.737], [-11.434, 19.196, 18.228], [-13.114, 17.551, 17.988], [-11.125, 19.922, 15.92], [-9.547, 12.846, 15.942], [-7.757, 14.284, 18.879], [-9.465, 12.758, 19.023], [-7.885, 15.06, 16.371], [-9.869, 16.24, 16.236], [-7.796, 19.154, 18.478], [-9.623, 17.617, 18.104], [-7.699, 20.294, 16.316], [-5.972, 11.641, 15.955], [-4.241, 14.186, 18.548], [-6.071, 12.723, 18.269], [-4.171, 14.893, 16.292], [-6.423, 17.032, 15.748], [-4.375, 18.93, 18.661], [-6.154, 17.464, 18.081], [-4.416, 19.723, 16.433], [-2.738, 8.354, 15.944], [-0.816, 9.733, 19.094], [-2.573, 8.185, 19.073], [-0.82, 10.126, 16.62], [-2.396, 11.748, 15.997], [-0.728, 14.43, 18.513], [-2.381, 12.734, 18.18], [-0.651, 15.453, 16.303], [-2.645, 16.574, 16.244], [-0.887, 18.822, 19.27], [-2.665, 17.259, 18.487], [-0.735, 19.541, 16.991], [0.996, 8.205, 13.872], [0.615, 5.438, 13.902], [0.33, 2.736, 13.944], [0.018, -0.008, 13.9], [-1.227, 9.891, 13.908], [-1.616, 7.153, 13.953], [-1.962, 4.374, 13.936], [-2.177, 1.635, 13.817], [-3.835, 8.823, 13.845], [-4.218, 6.056, 13.927], [-4.561, 3.41, 14.037], [-6.066, 10.467, 13.796], [-6.391, 7.814, 13.924], [-6.89, 5.087, 14.02], [-3.539, 11.554, 13.898], [-8.375, 12.152, 13.84], [-8.591, 9.463, 14.353], [-9.021, 6.739, 13.819], [-9.369, 3.962, 14.001], [-10.938, 11.059, 13.935], [-11.283, 8.411, 13.868], [-11.55, 5.655, 13.924], [2.569, 7.957, 11.586], [-11.882, 9.842, 11.586], [-12.203, 7.12, 11.586], [-12.524, 4.397, 11.586], [0.321, 9.632, 11.586], [0.0, 6.91, 11.586], [-0.321, 4.188, 11.586], [-0.642, 1.466, 11.586], [-2.248, 8.585, 11.586], [-2.569, 5.863, 11.586], [-2.89, 3.141, 11.586], [-4.496, 10.26, 11.586], [-4.817, 7.538, 11.586], [-5.138, 4.816, 11.586], [-5.459, 2.094, 11.586], [-6.744, 11.936, 11.586], [-7.065, 9.213, 11.586], [-7.386, 6.491, 11.586], [-7.707, 3.769, 11.586], [-9.313, 10.889, 11.586], [-9.634, 8.166, 11.586], [-9.955, 5.444, 11.586], [-9.955, 12.354, 9.314], [-10.276, 9.632, 9.314], [-10.598, 6.91, 9.314], [-10.919, 4.188, 9.314], [1.927, 9.423, 9.314], [1.606, 6.701, 9.314], [1.284, 3.978, 9.314], [-13.166, 5.863, 9.314], [-0.642, 8.376, 9.314], [-0.963, 5.654, 9.314], [-1.284, 2.932, 9.314], [-2.89, 10.051, 9.314], [-3.211, 7.329, 9.314], [-3.532, 4.607, 9.314], [-3.854, 1.885, 9.314], [-5.138, 11.726, 9.314], [-5.459, 9.004, 9.314], [-5.78, 6.282, 9.314], [-6.102, 3.56, 9.314], [-7.707, 10.679, 9.314], [-8.028, 7.957, 9.314], [-8.35, 5.235, 9.314], [-8.35, 12.145, 7.016], [-8.671, 9.423, 7.016], [-8.992, 6.701, 7.016], [-9.313, 3.978, 7.016], [0.0, 0.0, 7.016], [-10.919, 11.098, 7.016], [-11.24, 8.376, 7.016], [-11.561, 5.654, 7.016], [0.963, 8.166, 7.016], [0.642, 5.444, 7.016], [0.321, 2.722, 7.016], [-1.284, 9.842, 7.016], [-1.606, 7.12, 7.016], [-1.927, 4.397, 7.016], [-2.248, 1.675, 7.016], [-7.065, 2.303, 7.016], [-3.854, 8.795, 7.016], [-4.175, 6.072, 7.016], [-4.496, 3.35, 7.016], [-6.102, 10.47, 7.016], [-6.423, 7.748, 7.016], [-6.744, 5.026, 7.016]]}}, {"contact_thickness": "5 planes", "contact_strains": [0.0121, -0.0139], "area_A2": 146.46, "weight": 0.5, "values": {"electron_barrier_eV": 1.168, "hole_barrier_eV": 1.232, "work_function_of_slab_underside_eV": 5.834, "vacuum_level_change_on_adding_sheet_eV": -1.279, "rigid_work_of_separation_J_per_m2": 2.525, "spacing_between_outer_planes_A": 2.079}, "largest_force_eV_per_A": 0.015, "structure_from_learned_potential": {"cell_A": [[3.532, 9.213, 0.0], [-14.13, 4.607, 0.0], [0.0, 0.0, 28.523]], "symbols": ["Ge", "Ge", "S", "S", "Ge", "Ge", "S", "S", "Ge", "Ge", "S", "S", "Ge", "Ge", "S", "S", "Ge", "Ge", "S", "S", "Ge", "Ge", "S", "S", "Ge", "Ge", "S", "S", "Ge", "Ge", "S", "S", "Ge", "Ge", "S", "S", "Pt", "Pt", "Pt", "Pt", "Pt", "Pt", "Pt", "Pt", "Pt", "Pt", "Pt", "Pt", "Pt", "Pt", "Pt", "Pt", "Pt", "Pt", "Pt", "Pt", "Pt", "Pt", "Pt", "Pt", "Pt", "Pt", "Pt", "Pt", "Pt", "Pt", "Pt", "Pt", "Pt", "Pt", "Pt", "Pt", "Pt", "Pt", "Pt", "Pt", "Pt", "Pt", "Pt", "Pt", "Pt", "Pt", "Pt", "Pt", "Pt", "Pt", "Pt", "Pt", "Pt", "Pt", "Pt", "Pt", "Pt", "Pt", "Pt", "Pt", "Pt", "Pt", "Pt", "Pt", "Pt", "Pt", "Pt", "Pt", "Pt", "Pt", "Pt", "Pt", "Pt", "Pt", "Pt", "Pt", "Pt", "Pt", "Pt", "Pt", "Pt", "Pt", "Pt", "Pt", "Pt", "Pt", "Pt", "Pt", "Pt", "Pt", "Pt", "Pt", "Pt", "Pt", "Pt", "Pt", "Pt", "Pt", "Pt", "Pt", "Pt", "Pt", "Pt", "Pt", "Pt", "Pt", "Pt", "Pt", "Pt", "Pt"], "positions_A": [[-13.12, 12.381, 18.563], [-11.271, 14.178, 21.523], [-13.158, 12.675, 20.966], [-11.416, 14.806, 19.28], [-13.384, 16.875, 17.99], [-11.395, 19.138, 20.582], [-13.096, 17.469, 20.26], [-11.1, 19.803, 18.274], [-9.595, 12.831, 18.351], [-7.66, 14.309, 21.082], [-9.406, 12.751, 20.997], [-7.886, 15.026, 18.679], [-9.823, 16.265, 18.544], [-7.773, 19.104, 20.811], [-9.586, 17.567, 20.485], [-7.68, 20.225, 18.625], [-5.976, 11.666, 18.276], [-4.187, 14.198, 20.833], [-6.006, 12.708, 20.543], [-4.126, 14.834, 18.55], [-6.353, 17.083, 18.044], [-4.38, 18.909, 20.974], [-6.141, 17.407, 20.384], [-4.379, 19.666, 18.732], [-2.7, 8.246, 18.301], [-0.832, 9.705, 21.33], [-2.586, 8.139, 21.161], [-0.848, 10.068, 18.915], [-2.389, 11.714, 18.326], [-0.69, 14.364, 20.832], [-2.364, 12.704, 20.503], [-0.664, 15.399, 18.63], [-2.636, 16.569, 18.536], [-0.884, 18.8, 21.494], [-2.664, 17.239, 20.787], [-0.753, 19.483, 19.222], [0.988, 8.184, 16.193], [0.637, 5.414, 16.218], [0.33, 2.714, 16.253], [0.008, -0.029, 16.235], [-1.239, 9.86, 16.197], [-1.609, 7.13, 16.278], [-1.936, 4.398, 16.184], [-2.183, 1.619, 16.184], [-3.827, 8.8, 16.199], [-4.203, 6.042, 16.244], [-4.571, 3.393, 16.371], [-6.057, 10.451, 16.128], [-6.386, 7.797, 16.217], [-6.838, 5.052, 16.306], [-3.542, 11.524, 16.221], [-8.386, 12.147, 16.205], [-8.572, 9.459, 16.618], [-8.998, 6.697, 16.14], [-9.354, 3.942, 16.327], [-10.933, 11.018, 16.249], [-11.286, 8.373, 16.195], [-11.538, 5.62, 16.228], [2.569, 7.957, 13.895], [-11.882, 9.842, 13.895], [-12.203, 7.12, 13.895], [-12.524, 4.397, 13.895], [0.321, 9.632, 13.895], [0.0, 6.91, 13.895], [-0.321, 4.188, 13.895], [-0.642, 1.466, 13.895], [-2.248, 8.585, 13.895], [-2.569, 5.863, 13.895], [-2.89, 3.141, 13.895], [-4.496, 10.26, 13.895], [-4.817, 7.538, 13.895], [-5.138, 4.816, 13.895], [-5.459, 2.094, 13.895], [-6.744, 11.936, 13.895], [-7.065, 9.213, 13.895], [-7.386, 6.491, 13.895], [-7.707, 3.769, 13.895], [-9.313, 10.889, 13.895], [-9.634, 8.166, 13.895], [-9.955, 5.444, 13.895], [-9.955, 12.354, 11.594], [-10.276, 9.632, 11.594], [-10.598, 6.91, 11.594], [-10.919, 4.188, 11.594], [1.927, 9.423, 11.594], [1.606, 6.701, 11.594], [1.284, 3.978, 11.594], [-13.166, 5.863, 11.594], [-0.642, 8.376, 11.594], [-0.963, 5.654, 11.594], [-1.284, 2.932, 11.594], [-2.89, 10.051, 11.594], [-3.211, 7.329, 11.594], [-3.532, 4.607, 11.594], [-3.854, 1.885, 11.594], [-5.138, 11.726, 11.594], [-5.459, 9.004, 11.594], [-5.78, 6.282, 11.594], [-6.102, 3.56, 11.594], [-7.707, 10.679, 11.594], [-8.028, 7.957, 11.594], [-8.35, 5.235, 11.594], [-8.35, 12.145, 9.315], [-8.671, 9.423, 9.315], [-8.992, 6.701, 9.315], [-9.313, 3.978, 9.315], [0.0, 0.0, 9.315], [-10.919, 11.098, 9.315], [-11.24, 8.376, 9.315], [-11.561, 5.654, 9.315], [0.963, 8.166, 9.315], [0.642, 5.444, 9.315], [0.321, 2.722, 9.315], [-1.284, 9.842, 9.315], [-1.606, 7.12, 9.315], [-1.927, 4.397, 9.315], [-2.248, 1.675, 9.315], [-7.065, 2.303, 9.315], [-3.854, 8.795, 9.315], [-4.175, 6.072, 9.315], [-4.496, 3.35, 9.315], [-6.102, 10.47, 9.315], [-6.423, 7.748, 9.315], [-6.744, 5.026, 9.315], [-6.744, 11.936, 7.0], [-7.065, 9.213, 7.0], [-7.386, 6.491, 7.0], [-7.707, 3.769, 7.0], [-12.524, 4.397, 7.0], [-9.313, 10.889, 7.0], [-9.634, 8.166, 7.0], [-9.955, 5.444, 7.0], [2.569, 7.957, 7.0], [-11.882, 9.842, 7.0], [-12.203, 7.12, 7.0], [0.321, 9.632, 7.0], [0.0, 6.91, 7.0], [-0.321, 4.188, 7.0], [-0.642, 1.466, 7.0], [-5.459, 2.094, 7.0], [-2.248, 8.585, 7.0], [-2.569, 5.863, 7.0], [-2.89, 3.141, 7.0], [-4.496, 10.26, 7.0], [-4.817, 7.538, 7.0], [-5.138, 4.816, 7.0]]}, "structure_after_dft": {"cell_A": [[3.532, 9.213, 0.0], [-14.13, 4.607, 0.0], [0.0, 0.0, 28.523]], "symbols": ["Ge", "Ge", "S", "S", "Ge", "Ge", "S", "S", "Ge", "Ge", "S", "S", "Ge", "Ge", "S", "S", "Ge", "Ge", "S", "S", "Ge", "Ge", "S", "S", "Ge", "Ge", "S", "S", "Ge", "Ge", "S", "S", "Ge", "Ge", "S", "S", "Pt", "Pt", "Pt", "Pt", "Pt", "Pt", "Pt", "Pt", "Pt", "Pt", "Pt", "Pt", "Pt", "Pt", "Pt", "Pt", "Pt", "Pt", "Pt", "Pt", "Pt", "Pt", "Pt", "Pt", "Pt", "Pt", "Pt", "Pt", "Pt", "Pt", "Pt", "Pt", "Pt", "Pt", "Pt", "Pt", "Pt", "Pt", "Pt", "Pt", "Pt", "Pt", "Pt", "Pt", "Pt", "Pt", "Pt", "Pt", "Pt", "Pt", "Pt", "Pt", "Pt", "Pt", "Pt", "Pt", "Pt", "Pt", "Pt", "Pt", "Pt", "Pt", "Pt", "Pt", "Pt", "Pt", "Pt", "Pt", "Pt", "Pt", "Pt", "Pt", "Pt", "Pt", "Pt", "Pt", "Pt", "Pt", "Pt", "Pt", "Pt", "Pt", "Pt", "Pt", "Pt", "Pt", "Pt", "Pt", "Pt", "Pt", "Pt", "Pt", "Pt", "Pt", "Pt", "Pt", "Pt", "Pt", "Pt", "Pt", "Pt", "Pt", "Pt", "Pt", "Pt", "Pt", "Pt", "Pt", "Pt", "Pt"], "positions_A": [[-13.1, 12.488, 18.555], [-11.3, 14.23, 21.619], [-13.161, 12.716, 21.01], [-11.454, 14.827, 19.337], [-13.432, 16.719, 18.006], [-11.447, 19.191, 20.491], [-13.121, 17.538, 20.262], [-11.119, 19.918, 18.174], [-9.533, 12.838, 18.228], [-7.744, 14.28, 21.161], [-9.454, 12.757, 21.292], [-7.887, 15.059, 18.643], [-9.879, 16.229, 18.513], [-7.803, 19.146, 20.75], [-9.634, 17.618, 20.38], [-7.697, 20.286, 18.59], [-5.97, 11.625, 18.241], [-4.238, 14.178, 20.829], [-6.067, 12.712, 20.57], [-4.17, 14.866, 18.564], [-6.426, 17.038, 18.029], [-4.378, 18.914, 20.944], [-6.166, 17.451, 20.359], [-4.42, 19.715, 18.726], [-2.775, 8.37, 18.243], [-0.821, 9.721, 21.332], [-2.564, 8.176, 21.363], [-0.832, 10.114, 18.83], [-2.396, 11.772, 18.279], [-0.729, 14.423, 20.793], [-2.377, 12.723, 20.48], [-0.657, 15.445, 18.579], [-2.655, 16.558, 18.522], [-0.9, 18.799, 21.556], [-2.675, 17.233, 20.764], [-0.736, 19.523, 19.291], [1.004, 8.205, 16.157], [0.613, 5.442, 16.184], [0.333, 2.738, 16.222], [0.029, -0.012, 16.185], [-1.201, 9.893, 16.208], [-1.615, 7.158, 16.245], [-1.963, 4.376, 16.215], [-2.165, 1.634, 16.106], [-3.823, 8.828, 16.126], [-4.213, 6.063, 16.207], [-4.565, 3.416, 16.308], [-6.06, 10.467, 16.089], [-6.385, 7.815, 16.205], [-6.892, 5.093, 16.293], [-3.539, 11.559, 16.188], [-8.371, 12.148, 16.127], [-8.583, 9.465, 16.635], [-9.025, 6.742, 16.105], [-9.366, 3.958, 16.288], [-10.939, 11.057, 16.213], [-11.28, 8.408, 16.145], [-11.542, 5.652, 16.208], [2.569, 7.957, 13.865], [-11.882, 9.842, 13.865], [-12.203, 7.12, 13.865], [-12.524, 4.397, 13.865], [0.321, 9.632, 13.865], [0.0, 6.91, 13.865], [-0.321, 4.188, 13.865], [-0.642, 1.466, 13.865], [-2.248, 8.585, 13.865], [-2.569, 5.863, 13.865], [-2.89, 3.141, 13.865], [-4.496, 10.26, 13.865], [-4.817, 7.538, 13.865], [-5.138, 4.816, 13.865], [-5.459, 2.094, 13.865], [-6.744, 11.936, 13.865], [-7.065, 9.213, 13.865], [-7.386, 6.491, 13.865], [-7.707, 3.769, 13.865], [-9.313, 10.889, 13.865], [-9.634, 8.166, 13.865], [-9.955, 5.444, 13.865], [-9.955, 12.354, 11.597], [-10.276, 9.632, 11.597], [-10.598, 6.91, 11.597], [-10.919, 4.188, 11.597], [1.927, 9.423, 11.597], [1.606, 6.701, 11.597], [1.284, 3.978, 11.597], [-13.166, 5.863, 11.597], [-0.642, 8.376, 11.597], [-0.963, 5.654, 11.597], [-1.284, 2.932, 11.597], [-2.89, 10.051, 11.597], [-3.211, 7.329, 11.597], [-3.532, 4.607, 11.597], [-3.854, 1.885, 11.597], [-5.138, 11.726, 11.597], [-5.459, 9.004, 11.597], [-5.78, 6.282, 11.597], [-6.102, 3.56, 11.597], [-7.707, 10.679, 11.597], [-8.028, 7.957, 11.597], [-8.35, 5.235, 11.597], [-8.35, 12.145, 9.338], [-8.671, 9.423, 9.338], [-8.992, 6.701, 9.338], [-9.313, 3.978, 9.338], [0.0, 0.0, 9.338], [-10.919, 11.098, 9.338], [-11.24, 8.376, 9.338], [-11.561, 5.654, 9.338], [0.963, 8.166, 9.338], [0.642, 5.444, 9.338], [0.321, 2.722, 9.338], [-1.284, 9.842, 9.338], [-1.606, 7.12, 9.338], [-1.927, 4.397, 9.338], [-2.248, 1.675, 9.338], [-7.065, 2.303, 9.338], [-3.854, 8.795, 9.338], [-4.175, 6.072, 9.338], [-4.496, 3.35, 9.338], [-6.102, 10.47, 9.338], [-6.423, 7.748, 9.338], [-6.744, 5.026, 9.338], [-6.744, 11.936, 7.044], [-7.065, 9.213, 7.044], [-7.386, 6.491, 7.044], [-7.707, 3.769, 7.044], [-12.524, 4.397, 7.044], [-9.313, 10.889, 7.044], [-9.634, 8.166, 7.044], [-9.955, 5.444, 7.044], [2.569, 7.957, 7.044], [-11.882, 9.842, 7.044], [-12.203, 7.12, 7.044], [0.321, 9.632, 7.044], [0.0, 6.91, 7.044], [-0.321, 4.188, 7.044], [-0.642, 1.466, 7.044], [-5.459, 2.094, 7.044], [-2.248, 8.585, 7.044], [-2.569, 5.863, 7.044], [-2.89, 3.141, 7.044], [-4.496, 10.26, 7.044], [-4.817, 7.538, 7.044], [-5.138, 4.816, 7.044]]}}], "notes_on_the_results": {"notes": ["in the first cell, the contact's top atoms have rearranged, by up to 0.43 Å over the learned potential's relaxation and DFT's, while the slab's underside was held flat, so the barriers and the step in the vacuum level include any change that this makes in the contact", "in the first cell, the atoms of the sheet's lowest plane differ in height by 0.5 Å, so the barriers are means over unlike places", "in the second cell, the contact's top atoms have rearranged, by up to 0.43 Å over the learned potential's relaxation and DFT's, while the slab's underside was held flat, so the barriers and the step in the vacuum level include any change that this makes in the contact", "in the second cell, the atoms of the sheet's lowest plane differ in height by 0.5 Å, so the barriers are means over unlike places", "a bond in the sheet has changed by over 10%, so the barriers only say where the free sheet's edges would lie"]}, "run_times": ["starting structure from the learned potential PET-MAD, 2 runs (124 to 146 atoms): 156 to 247 s each on 16 vCPUs (AMD EPYC).", "r²SCAN+rVV10 relaxation in our DFT code, 2 runs (124 to 146 atoms): 658 to 1,089 s each on 60 vCPUs (AMD EPYC).", "r²SCAN+rVV10 single point in our DFT code, 2 runs (124 to 146 atoms): 227 to 357 s each on 60 vCPUs (AMD EPYC).", "r²SCAN+rVV10 single points on the whole and its two parts in our DFT code, 2 runs (124 to 146 atoms): 258 to 662 s each on 60 vCPUs (AMD EPYC)."]}